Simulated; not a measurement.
{"material": "amorphous Nb₃₉Si₃₇Ge₂₄ oxide", "nominal_atomic_percent": {"Ge": 7.51, "Nb": 12.21, "O": 68.7, "Si": 11.58}, "how_its_cells_were_made": "The learned potential PET-MAD-S 1.6 cooled 6 melts of about 98 atoms (starting temperature 3600 to 4100 K) at 80 to 91 K/ps, with its pressure corrected to DFT's, to 45% of their starting temperature, and then to 300 K in a few ps. VASP, in r²SCAN+rVV10 without spin, then relaxed each glass's atoms and volume at 0 K. Springs kept the hot anions from pairing. So fast a quench leaves more disorder than a real glass has, and the composition may really crystallise or unmix.", "cell": "Number 1 of 6. One cell's values scatter about the glass's.", "atoms_in_the_cell": {"Ge": 8, "Nb": 12, "O": 70, "Si": 12}, "structure": {"method": "A learned potential's quench, last relaxed in r²SCAN+rVV10 by our DFT code.", "cubic_cell_side_angstrom": 11.441, "positions_angstrom": {"Ge": [[8.3, 6.61, 6.8], [0.76, 2.29, 3.45], [10.74, 9.31, 9.88], [1.55, 2.55, 10.52], [5.78, 2.9, 7.28], [4.24, 0.13, 1.65], [5.42, 7.89, 0.4], [6.18, 5.64, 8.9]], "Nb": [[2.6, 8.75, 6.58], [10.89, 4.73, 5.8], [10.54, 9.34, 5.99], [9.61, 0.36, 3.36], [9.07, 6.82, 1.3], [7.11, 9.66, 9.52], [7.49, 10.25, 1.32], [3.36, 0.42, 4.8], [2.93, 7.05, 9.68], [1.96, 10.55, 10.66], [10.17, 3.36, 9.29], [4.73, 11.23, 8.32]], "O": [[3.86, 6.68, 2.96], [2.64, 3.55, 11.39], [3.85, 2.35, 4.54], [5.9, 6.49, 1.34], [4.2, 4.36, 1.8], [5.55, 10.7, 10.02], [4.5, 6.08, 9.03], [3.09, 4.9, 4.71], [10.24, 6.86, 11.17], [9.31, 5.21, 6.88], [2.54, 10.23, 5.35], [11.18, 3.36, 7.47], [10.66, 7.23, 2.2], [6.68, 2.34, 5.9], [11.19, 8.39, 4.47], [10.98, 1.36, 2.54], [6.56, 5.14, 10.53], [1.35, 6.51, 3.54], [4.24, 0.46, 6.45], [6.54, 2.31, 3.2], [3.09, 11.4, 9.23], [11.31, 3.26, 4.57], [1.93, 2.74, 8.83], [2.49, 8.93, 9.89], [8.71, 10.17, 2.79], [9.95, 10.82, 7.14], [3.24, 10.55, 0.66], [7.88, 10.78, 11.08], [6.58, 10.17, 7.86], [8.19, 6.42, 2.95], [10.56, 5.22, 9.22], [5.76, 9.34, 1.36], [8.67, 1.53, 4.48], [11.32, 3.16, 10.71], [2.43, 7.33, 7.92], [5.97, 0.45, 1.33], [8.1, 4.1, 4.41], [8.19, 8.42, 0.92], [9.04, 9.31, 9.49], [10.13, 1.46, 8.85], [0.29, 9.67, 11.3], [4.4, 3.81, 6.73], [3.13, 7.5, 5.29], [6.32, 8.1, 10.32], [10.34, 5.89, 4.39], [8.58, 5.01, 0.75], [7.24, 6.43, 5.42], [8.28, 0.91, 1.77], [2.02, 3.0, 6.22], [0.8, 5.68, 6.28], [1.64, 0.97, 4.16], [4.31, 11.12, 3.33], [3.99, 9.52, 7.51], [5.51, 1.59, 8.39], [6.68, 4.22, 7.98], [9.24, 8.09, 6.54], [3.7, 1.77, 1.54], [0.71, 0.95, 7.23], [3.83, 7.44, 11.37], [7.28, 6.86, 8.21], [1.42, 0.94, 11.09], [1.73, 3.31, 2.41], [0.18, 10.69, 9.11], [8.49, 3.4, 10.08], [1.36, 6.14, 10.3], [5.94, 5.16, 3.55], [11.25, 7.84, 9.07], [10.46, 10.84, 4.66], [6.86, 2.96, 0.64], [0.68, 9.16, 6.88]], "Si": [[6.91, 1.78, 1.72], [10.91, 0.28, 8.05], [7.42, 5.55, 4.07], [7.61, 4.15, 11.24], [11.26, 7.0, 3.67], [2.82, 6.39, 4.16], [4.96, 5.66, 2.37], [1.14, 2.5, 7.43], [3.08, 3.25, 1.49], [11.23, 6.49, 9.96], [7.45, 2.61, 4.52], [3.39, 3.54, 5.52]]}}, "density": {"method": "The volume that VASP's r²SCAN+rVV10 gave after the learned potential's quench.", "known_error": "It was 4% from the measured density (root mean square) in 45 oxide glasses and dense films.", "g_per_cm3": 3.5}, "thermal_conductivity": {"method": "Calculated by the harmonic theory of Allen and Feldman, in r²SCAN+rVV10 without spin, by our plane-wave PAW DFT code. That relaxed the cell's atoms again at its volume, to 0.003 eV/Å, and found its force constants by perturbation theory, at 500 eV and Γ. They were interpolated to 4×4×4 wavevectors, with the long-ranged forces of the Born charges. A mode's diffusivity sums its couplings to the others by the heat flux, and we gave that sum's delta function a Gaussian's standard deviation of 1.2 meV, which is four spacings of the lower half of the modes. The modes have Bose–Einstein statistics, and the structure is frozen at every temperature. Anharmonicity, the long free paths of sound waves, any electrons' heat and a film's interfaces are left out.", "known_error": "It usually reads low, and it failed its check on films. For about 55 bulk oxide glasses at room temperature, it gave a median 0.8 of the measured value, and 0.65 to 1.1 for eight in ten. About a quarter of those were measured as diffusivities, which we multiplied by our own heat capacities. For 19 oxide and nitride films the median was 0.8 too, but that range was 0.5 to 1.6, and it predicted the changes between one laboratory's films no better than assuming none. In–Zn and In–Ga–Zn oxides read 0.45 to 0.75, and no oxide of Hf or Zr could be checked. Other temperatures are nearly unchecked, and the cold values can be much lower still, as Si₃N₄'s was at 100 K.", "at_300_k_w_per_m_k": 0.761, "along_x_y_and_z_at_300_k_w_per_m_k": [0.733, 0.826, 0.723], "by_temperature_w_per_m_k": {"100 K": 0.433, "150 K": 0.567, "200 K": 0.654, "250 K": 0.715, "300 K": 0.761, "400 K": 0.821, "500 K": 0.859, "600 K": 0.883}}, "dielectric_response": {"method": "Perturbation theory in r²SCAN+rVV10 by our DFT code, on a shifted 2×2×2 mesh, with the ions' part from the harmonic modes at Γ. One soft mode can dominate that part in a cell.", "known_error": "These weren't themselves checked against measurements. In 356 oxide cells both constants were a median 2% above those of a method in VASP, whose static constant erred by about 25% against measured oxides. That one was 1.6 to 1.8 times too high for five of nine films with much La or Zr, and only 0.4 to 0.6 of the four highest measured constants, those of Nb₂O₅, SrTa₂O₆, LaLuO₃ and a bismuth borate.", "electronic_dielectric_constant": 3.18, "static_dielectric_constant": 9.59, "mean_born_charges_e": {"Ge": 3.79, "Nb": 5.52, "O": -2.01, "Si": 3.7}}, "run_times": ["r²SCAN+rVV10 relaxation, perturbation theory with a field and Allen–Feldman sums in our DFT code (102 atoms): 678 s on 16 vCPUs (AMD EPYC)."]}